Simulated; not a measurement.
{"formula": "TeSe2", "space_group": "R-3m", "property": "point defect", "of": {"defect": "O on Se's site"}, "method": {"name": "HSE06 supercell at one k-point, with the atoms held where r²SCAN+rVV10 left them after a search in PBEsol, and corrected for its size", "program": "VASP 6.6.1, with our DFT code for the band gap and the permittivities, and pydefect 0.10.1 for the correction", "known_error": "This sort of defect wasn't checked systematically, but donors' levels deeper than 0.1 eV were 0.3 eV from measured ones on average, and anion vacancies' 0.5 eV."}, "notes": ["An electron that might trap itself beside it wasn't sought. Only the nearest neighbours are listed, so longer bonds may be left out.", "The remaining notes are on the crystal's structure and ground state.", "The ground state's two gaps alone don't show whether spin–orbit coupling has inverted the bands.", "With spin–orbit coupling a gap in r²SCAN+rVV10 is usually too narrow, unless the bands are inverted, so it needn't be nearer the real one than the gap without."], "caution": "Some of these results are doubtful; see the notes after them.", "structure": {"cell": {"a": 3.937, "c": 18.792}, "sites": [["Te", "3a", 0, 0, 0], ["Se", "6c", 0, 0, 0.2448]], "relaxed_in": "r²SCAN+rVV10", "starting_structure": "a calculated one from the Alexandria database"}, "values": {"host_band_gap_eV": 0.41, "stable_charges": [0], "transition_levels": []}, "ground_state": {"method": "r²SCAN+rVV10", "program": "our DFT code", "energy_above_hull_meV_per_atom": 19, "magnetic_order": "none"}, "notes_on_the_results": {"notes": ["Charges from +2 to −2 were calculated, in a supercell of 48 atoms whose images lie 11.0 Å apart. There, at one mean-value k-point, away from Γ, VASP relaxed 20 defect structures with PBEsol, and then, with r²SCAN+rVV10, the best at each charge that the defect held. A relaxation stops, often at its first step in the second functional, once it is predicted to gain under 4 meV more in the first or 8 meV in the second, and that gain is counted. One that runs out of steps may have up to 50 meV left. The size correction (after Kumagai and Oba) uses a static permittivity of 10 to 165 by axis, from our DFT code's perturbation theory with r²SCAN. That functional gives this crystal a direct gap of only 0.25 eV, so the permittivity is a rough one, from a coarse k-mesh that avoids the points of high symmetry.", "VASP then ran HSE06 on two of the defect's structures and on the perfect cell, with the atoms held. Those are the states that were stable in r²SCAN or might become so, and the hybrid hasn't tested any other charge. The valence-band top is the perfect cell's highest level, moved by r²SCAN's step from its k-point to the true top, and the gap of 0.4 eV is HSE06's by our DFT code. These values leave out spin–orbit coupling, which narrows the ground state's gap by 0.12 eV.", "The defect is neutral at every Fermi level, with no level found in the gap. No positive state was found to be stable in the gap. No negative state was found to be stable in the gap.", "Counting from the valence-band top, the study from r²SCAN+rVV10's energies, in the same gap, has no level in the gap.", "At a charge of 0, it has 3 Te at 2.01 to 2.76 Å, where Se had 3 Te at 2.82 Å, and lies 0.9 Å off the site.", "The remaining notes are on the crystal's structure and ground state.", "The crystal lies 19 meV per atom above another structure of this formula, one from the Materials Project in space group C2, whose strongest bonds, judged by their lengths, form chains.", "In r²SCAN+rVV10, a gap as narrow as this crystal's is often half the real one, or less."]}, "run_times": {"this_property": ["Our DFT code, r²SCAN single point, 2 runs (3 atoms): 6 s (108 k-points) and 6 s (500 k-points) on 4 vCPUs (AMD EPYC).", "Our DFT code, r²SCAN single point with band energies, 5 runs (3 atoms, 256 k-points): from 5 s (bands at 15 k-points) to 9 s (bands at 156 k-points) on 4 vCPUs (AMD EPYC), summing to 31 s.", "Our DFT code, HSE06 single point with band energies, 2 runs (3 atoms, 196 k-points, bands at 3 k-points): 26 to 27 s each on 16 vCPUs (AMD EPYC).", "Our DFT code, r²SCAN DFPT permittivity and Born charges with their ground state (3 atoms, 108 k-points): 91 s on 4 vCPUs (AMD EPYC).", "Our DFT code, r²SCAN DFPT Γ-point phonons with their ground state (3 atoms, 108 k-points): 2.6 min on 4 vCPUs (AMD EPYC).", "pydefect, finite-size charge corrections, 21 runs: 3 to 5 s each on 4 vCPUs (AMD EPYC), summing to 78 s.", "Its runs, timed or not, include those on the perfect crystal, and the semilocal search for the defect's structures."]}}